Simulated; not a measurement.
{"series": "Core levels after adsorption of EtOH on wurtzite ZnO(10-10)", "what_changes": "how the surface is ended", "about": "These values are gathered from the members' own records, and the series may have further members that aren't given here. A pair of members is compared in the methods that have both. The methods disagree on it if two put it in opposite orders, each by more than any stated margin, and it's otherwise too close to tell if one is within that margin. Signs are counted likewise. A percentage is null where the mean size is within the margin. Agreement between methods doesn't show that they're right.", "quantities": [{"quantity": "O 1s binding energy from the clean face's vacuum level, in eV", "methods_and_checks": ["Plane-wave PAW DFT in VASP 6.6.1, as the difference of total energies with and without a core hole, corrected on a surface for the hole's periodic images. Each functional takes the same structure, which r²SCAN+rVV10 in our DFT code relaxed, mostly from a learned potential's proposal. Each element's binding energies are tied to one measured line, so the functionals' agreement on their size shows little, and it's their changes between members that test them. The runs have a frozen core, and on our test molecules r²SCAN's 2p shifts of Al, Si, P and S were on average 6 to 7% larger than all-electron PySCF's, by up to 0.6 eV, and some metals' were off by as large a share or more. A small shift whose initial- and final-state parts nearly cancel can be off by a larger one. A member with unlike atoms of an element gives the sort that its note names. Unless the quantity names an element, that atom can be of another element from one member to the next, as the one that binds comes first. Outside metals each face has its own zero, its vacuum level, so a change of binding energy between faces includes that of their potentials, and spectra wouldn't show it as it stands. Members can differ in their site and coverage, and their own records have the known errors."], "members": [{"member": "bare wurtzite ZnO(10-10)", "note": "1s of O in EtOH, bonded to H and C, and to Zn of the surface", "r²SCAN": 537.93, "HSE06": 537.92, "PBEsol": 537.95}, {"member": "fluorinated wurtzite ZnO(10-10), with 11.9 F per nm²", "note": "1s of O in EtOH, bonded to H and C, and to Zn of the surface; its sort is unchecked against measurements", "r²SCAN": 538.77, "HSE06": 538.84, "PBEsol": 538.72}], "agreement": {"margin": 0.1, "all methods": {"on_each_member's_sign": {"agree": 2, "disagree": 0}, "on_each_pair's_order": {"agree": 1, "disagree": 0}}, "HSE06 against r²SCAN": {"on_each_member's_sign": {"agree": 2, "disagree": 0}, "on_each_pair's_order": {"agree": 1, "disagree": 0}, "mean_difference": 0.03, "mean_absolute_difference_as_percent_of_the_mean_size": 0.0, "mean_absolute_difference_in_changes_between_members_as_percent_of_their_mean_size": 9.5}, "PBEsol against r²SCAN": {"on_each_member's_sign": {"agree": 2, "disagree": 0}, "on_each_pair's_order": {"agree": 1, "disagree": 0}, "mean_difference": -0.015, "mean_absolute_difference_as_percent_of_the_mean_size": 0.0, "mean_absolute_difference_in_changes_between_members_as_percent_of_their_mean_size": 8.3}}}, {"quantity": "shift from free EtOH's O bonded to H and C, in eV", "methods_and_checks": ["Plane-wave PAW DFT in VASP 6.6.1, as the difference of total energies with and without a core hole, corrected on a surface for the hole's periodic images. Each functional takes the same structure, which r²SCAN+rVV10 in our DFT code relaxed, mostly from a learned potential's proposal. Each element's binding energies are tied to one measured line, so the functionals' agreement on their size shows little, and it's their changes between members that test them. The runs have a frozen core, and on our test molecules r²SCAN's 2p shifts of Al, Si, P and S were on average 6 to 7% larger than all-electron PySCF's, by up to 0.6 eV, and some metals' were off by as large a share or more. A small shift whose initial- and final-state parts nearly cancel can be off by a larger one. A member with unlike atoms of an element gives the sort that its note names. Unless the quantity names an element, that atom can be of another element from one member to the next, as the one that binds comes first. Outside metals each face has its own zero, its vacuum level, so a change of binding energy between faces includes that of their potentials, and spectra wouldn't show it as it stands. Members can differ in their site and coverage, and their own records have the known errors."], "members": [{"member": "bare wurtzite ZnO(10-10)", "note": "1s of O in EtOH, bonded to H and C, and to Zn of the surface; counted from free EtOH's O bonded to H and C", "r²SCAN": -0.84, "HSE06": -0.84, "PBEsol": -0.89}, {"member": "fluorinated wurtzite ZnO(10-10), with 11.9 F per nm²", "note": "1s of O in EtOH, bonded to H and C, and to Zn of the surface; counted from free EtOH's O bonded to H and C; its sort is unchecked against measurements", "r²SCAN": 0.01, "HSE06": 0.08, "PBEsol": -0.11}], "agreement": {"margin": 0.1, "all methods": {"on_each_member's_sign": {"agree": 1, "disagree": 0, "too_close_to_tell": 1}, "on_each_pair's_order": {"agree": 1, "disagree": 0}}, "HSE06 against r²SCAN": {"on_each_member's_sign": {"agree": 1, "disagree": 0, "too_close_to_tell": 1}, "on_each_pair's_order": {"agree": 1, "disagree": 0}, "mean_difference": 0.035, "mean_absolute_difference_as_percent_of_the_mean_size": 8.2, "mean_absolute_difference_in_changes_between_members_as_percent_of_their_mean_size": 8.2}, "PBEsol against r²SCAN": {"on_each_member's_sign": {"agree": 1, "disagree": 0, "too_close_to_tell": 1}, "on_each_pair's_order": {"agree": 1, "disagree": 0}, "mean_difference": -0.085, "mean_absolute_difference_as_percent_of_the_mean_size": 20.0, "mean_absolute_difference_in_changes_between_members_as_percent_of_their_mean_size": 8.2}}}, {"quantity": "C 1s binding energy from the clean face's vacuum level, in eV", "methods_and_checks": ["Plane-wave PAW DFT in VASP 6.6.1, as the difference of total energies with and without a core hole, corrected on a surface for the hole's periodic images. Each functional takes the same structure, which r²SCAN+rVV10 in our DFT code relaxed, mostly from a learned potential's proposal. Each element's binding energies are tied to one measured line, so the functionals' agreement on their size shows little, and it's their changes between members that test them. The runs have a frozen core, and on our test molecules r²SCAN's 2p shifts of Al, Si, P and S were on average 6 to 7% larger than all-electron PySCF's, by up to 0.6 eV, and some metals' were off by as large a share or more. A small shift whose initial- and final-state parts nearly cancel can be off by a larger one. A member with unlike atoms of an element gives the sort that its note names. Unless the quantity names an element, that atom can be of another element from one member to the next, as the one that binds comes first. Outside metals each face has its own zero, its vacuum level, so a change of binding energy between faces includes that of their potentials, and spectra wouldn't show it as it stands. Members can differ in their site and coverage, and their own records have the known errors."], "members": [{"member": "bare wurtzite ZnO(10-10)", "note": "1s of C in EtOH, bonded to 2 H, O and C", "r²SCAN": 292.03, "HSE06": 292.11, "PBEsol": 291.95}, {"member": "fluorinated wurtzite ZnO(10-10), with 11.9 F per nm²", "note": "1s of C in EtOH, bonded to 2 H, O and C; its sort is unchecked against measurements", "r²SCAN": 292.43, "HSE06": 292.57, "PBEsol": 292.31}], "agreement": {"margin": 0.1, "all methods": {"on_each_member's_sign": {"agree": 2, "disagree": 0}, "on_each_pair's_order": {"agree": 1, "disagree": 0}}, "HSE06 against r²SCAN": {"on_each_member's_sign": {"agree": 2, "disagree": 0}, "on_each_pair's_order": {"agree": 1, "disagree": 0}, "mean_difference": 0.11, "mean_absolute_difference_as_percent_of_the_mean_size": 0.0, "mean_absolute_difference_in_changes_between_members_as_percent_of_their_mean_size": 15.0}, "PBEsol against r²SCAN": {"on_each_member's_sign": {"agree": 2, "disagree": 0}, "on_each_pair's_order": {"agree": 1, "disagree": 0}, "mean_difference": -0.1, "mean_absolute_difference_as_percent_of_the_mean_size": 0.0, "mean_absolute_difference_in_changes_between_members_as_percent_of_their_mean_size": 10.0}}}, {"quantity": "shift from free EtOH's C bonded to 2 H, O and C, in eV", "methods_and_checks": ["Plane-wave PAW DFT in VASP 6.6.1, as the difference of total energies with and without a core hole, corrected on a surface for the hole's periodic images. Each functional takes the same structure, which r²SCAN+rVV10 in our DFT code relaxed, mostly from a learned potential's proposal. Each element's binding energies are tied to one measured line, so the functionals' agreement on their size shows little, and it's their changes between members that test them. The runs have a frozen core, and on our test molecules r²SCAN's 2p shifts of Al, Si, P and S were on average 6 to 7% larger than all-electron PySCF's, by up to 0.6 eV, and some metals' were off by as large a share or more. A small shift whose initial- and final-state parts nearly cancel can be off by a larger one. A member with unlike atoms of an element gives the sort that its note names. Unless the quantity names an element, that atom can be of another element from one member to the next, as the one that binds comes first. Outside metals each face has its own zero, its vacuum level, so a change of binding energy between faces includes that of their potentials, and spectra wouldn't show it as it stands. Members can differ in their site and coverage, and their own records have the known errors."], "members": [{"member": "bare wurtzite ZnO(10-10)", "note": "1s of C in EtOH, bonded to 2 H, O and C; counted from free EtOH's C bonded to 2 H, O and C", "r²SCAN": -0.31, "HSE06": -0.27, "PBEsol": -0.41}, {"member": "fluorinated wurtzite ZnO(10-10), with 11.9 F per nm²", "note": "1s of C in EtOH, bonded to 2 H, O and C; counted from free EtOH's C bonded to 2 H, O and C; its sort is unchecked against measurements", "r²SCAN": 0.09, "HSE06": 0.19, "PBEsol": -0.05}], "agreement": {"margin": 0.1, "all methods": {"on_each_member's_sign": {"agree": 1, "disagree": 0, "too_close_to_tell": 1}, "on_each_pair's_order": {"agree": 1, "disagree": 0}}, "HSE06 against r²SCAN": {"on_each_member's_sign": {"agree": 1, "disagree": 0, "too_close_to_tell": 1}, "on_each_pair's_order": {"agree": 1, "disagree": 0}, "mean_difference": 0.07, "mean_absolute_difference_as_percent_of_the_mean_size": 35.0, "mean_absolute_difference_in_changes_between_members_as_percent_of_their_mean_size": 15.0}, "PBEsol against r²SCAN": {"on_each_member's_sign": {"agree": 1, "disagree": 0, "too_close_to_tell": 1}, "on_each_pair's_order": {"agree": 1, "disagree": 0}, "mean_difference": -0.12, "mean_absolute_difference_as_percent_of_the_mean_size": 60.0, "mean_absolute_difference_in_changes_between_members_as_percent_of_their_mean_size": 10.0}}}, {"quantity": "shift from free EtOH's C bonded to 3 H and C, in eV", "methods_and_checks": ["Plane-wave PAW DFT in VASP 6.6.1, as the difference of total energies with and without a core hole, corrected on a surface for the hole's periodic images. Each functional takes the same structure, which r²SCAN+rVV10 in our DFT code relaxed, mostly from a learned potential's proposal. Each element's binding energies are tied to one measured line, so the functionals' agreement on their size shows little, and it's their changes between members that test them. The runs have a frozen core, and on our test molecules r²SCAN's 2p shifts of Al, Si, P and S were on average 6 to 7% larger than all-electron PySCF's, by up to 0.6 eV, and some metals' were off by as large a share or more. A small shift whose initial- and final-state parts nearly cancel can be off by a larger one. A member with unlike atoms of an element gives the sort that its note names. Unless the quantity names an element, that atom can be of another element from one member to the next, as the one that binds comes first. Outside metals each face has its own zero, its vacuum level, so a change of binding energy between faces includes that of their potentials, and spectra wouldn't show it as it stands. Members can differ in their site and coverage, and their own records have the known errors."], "members": [{"member": "bare wurtzite ZnO(10-10)", "note": "1s of C in EtOH, bonded to 3 H and C; counted from free EtOH's C bonded to 3 H and C", "r²SCAN": -0.49, "HSE06": -0.44, "PBEsol": -0.61}, {"member": "fluorinated wurtzite ZnO(10-10), with 11.9 F per nm²", "note": "1s of C in EtOH, bonded to 3 H and C; counted from free EtOH's C bonded to 3 H and C; its sort is unchecked against measurements", "r²SCAN": 0.09, "HSE06": 0.17, "PBEsol": -0.03}], "agreement": {"margin": 0.1, "all methods": {"on_each_member's_sign": {"agree": 1, "disagree": 0, "too_close_to_tell": 1}, "on_each_pair's_order": {"agree": 1, "disagree": 0}}, "HSE06 against r²SCAN": {"on_each_member's_sign": {"agree": 1, "disagree": 0, "too_close_to_tell": 1}, "on_each_pair's_order": {"agree": 1, "disagree": 0}, "mean_difference": 0.065, "mean_absolute_difference_as_percent_of_the_mean_size": 22.4, "mean_absolute_difference_in_changes_between_members_as_percent_of_their_mean_size": 5.2}, "PBEsol against r²SCAN": {"on_each_member's_sign": {"agree": 1, "disagree": 0, "too_close_to_tell": 1}, "on_each_pair's_order": {"agree": 1, "disagree": 0}, "mean_difference": -0.12, "mean_absolute_difference_as_percent_of_the_mean_size": 41.4, "mean_absolute_difference_in_changes_between_members_as_percent_of_their_mean_size": 0.0}}}, {"quantity": "shift from the substrate's own line, of a surface atom that the species has changed, in eV", "methods_and_checks": ["Plane-wave PAW DFT in VASP 6.6.1, as the difference of total energies with and without a core hole, corrected on a surface for the hole's periodic images. Each functional takes the same structure, which r²SCAN+rVV10 in our DFT code relaxed, mostly from a learned potential's proposal. Each element's binding energies are tied to one measured line, so the functionals' agreement on their size shows little, and it's their changes between members that test them. The runs have a frozen core, and on our test molecules r²SCAN's 2p shifts of Al, Si, P and S were on average 6 to 7% larger than all-electron PySCF's, by up to 0.6 eV, and some metals' were off by as large a share or more. A small shift whose initial- and final-state parts nearly cancel can be off by a larger one. A member with unlike atoms of an element gives the sort that its note names. Unless the quantity names an element, that atom can be of another element from one member to the next, as the one that binds comes first. Outside metals each face has its own zero, its vacuum level, so a change of binding energy between faces includes that of their potentials, and spectra wouldn't show it as it stands. Members can differ in their site and coverage, and their own records have the known errors."], "members": [{"member": "bare wurtzite ZnO(10-10)", "note": "2p3/2 of surface Zn bonded to 3 O, and to O of the species", "r²SCAN": 0.2, "HSE06": 0.2, "PBEsol": 0.21}, {"member": "fluorinated wurtzite ZnO(10-10), with 11.9 F per nm²", "note": "2p3/2 of surface Zn bonded to O and 2 F, and to O of the species; its sort is unchecked against measurements", "r²SCAN": -0.05, "HSE06": -0.08, "PBEsol": -0.06}], "agreement": {"margin": 0.1, "all methods": {"on_each_member's_sign": {"agree": 1, "disagree": 0, "too_close_to_tell": 1}, "on_each_pair's_order": {"agree": 1, "disagree": 0}}, "HSE06 against r²SCAN": {"on_each_member's_sign": {"agree": 1, "disagree": 0, "too_close_to_tell": 1}, "on_each_pair's_order": {"agree": 1, "disagree": 0}, "mean_difference": -0.015, "mean_absolute_difference_as_percent_of_the_mean_size": 12.0, "mean_absolute_difference_in_changes_between_members_as_percent_of_their_mean_size": 12.0}, "PBEsol against r²SCAN": {"on_each_member's_sign": {"agree": 1, "disagree": 0, "too_close_to_tell": 1}, "on_each_pair's_order": {"agree": 1, "disagree": 0}, "mean_difference": 0.0, "mean_absolute_difference_as_percent_of_the_mean_size": 8.0, "mean_absolute_difference_in_changes_between_members_as_percent_of_their_mean_size": 8.0}}}]}